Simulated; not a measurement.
{"material": "P4/mmm CuAu(110) on Pnma BiF₃(101)", "family": "metals on semiconductors and insulators", "design": {"substrate": "BiF3", "film": "CuAu", "fit": 1}, "method": "One abrupt interface between two stoichiometric slabs in vacuum, at 0 K, with the film strained to the substrate. Indices are on the axes of each space group's standard setting. Each crystal was relaxed beforehand in r²SCAN+rVV10 in VASP. The learned potential PET-MAD ranked its faces and endings, and with D3 chose the arrangement, and but for magnetic metals and some other magnets set the film's thinning and inner displacements and each slab's far face, which DFT holds as they are. r²SCAN+rVV10 in our DFT code (PAW, 480 eV, dipole correction) relaxed up to 6 Å on each side of the interface, and the same atoms of each slab alone, for up to three pairs of endings. The values are those of the pair with the highest work of separation less the cost of its two cuts, which is the potential's less what the bare slabs gain in DFT. Band edges are those of the unstrained bulk crystals in HSE06, plus any spin–orbit shift, lined up by the atoms' potentials in each slab's middle, and followed to the interface along any field there. The spin–orbit shifts of BiF₃ are HSE06's own, on that build. They're how far the whole zone's edges move, against the mean potential, when the coupling is turned on.", "check_against_measurements": {"summary": "The barriers were compared with published measurements on 249 pairs, whatever face was measured and with a pair's two barriers related by its measured gap, and were 0.45 eV off for electrons and 0.53 for holes (root mean square), with the largest misses on wide gaps. Their differences between two substrates under one metal beat predicting none, though for electrons only narrowly without the gaps of over 5 eV, but those between two metals on one substrate didn't: they were 0.44 eV off against 0.38, though 70% of those measured at 0.2 eV or more had the right sign. The works were compared with those of 62 pairs, mostly from liquid drops on ceramics or glass and then raised by 28% (the median by which the solid metals' calculated surface energies exceed their liquids' measured surface tensions), and were 0.76 J/m² too high on average, most of all on nitrides, SiC and diamond, and their differences were worse than predicting none (1.04 against 0.54 J/m²). The dipole is unchecked. Where two metals' barriers were calculated to differ by 0.65 eV or more, the measured difference was typically a third of that, so a ranking of metals is the calculation's, and may not hold in real contacts. The 25 electron barriers that were calculated at 0.6 eV or less, with 1.5 eV or more for holes, were 0.5 eV too low on average. About a fifth of the library was added after this comparison: most of its magnets, ordered alloys and semimetals, every crystal of over 24 atoms, and those with Pr, Nd or a noble gas. Eleven electron barriers with those metals, seven of them Cr's, were then 0.77 eV off, or 0.43 without Cr on BN, which was 2.2 eV too low. Three more were stopped unfinished.", "properties": {"electron barrier": {"bar": "missed, with an error in a change of substrate of 0.63 eV, against a bar of 0.40 and 1.31 for predicting no change", "least_change_taken_as_resolved": "0.65 eV"}, "hole barrier": {"bar": "missed, with an error in a change of substrate of 0.80 eV, against a bar of 0.40 and 1.71 for predicting no change", "least_change_taken_as_resolved": "0.8 eV"}}, "failed": {"a barrier's change between two metals on one substrate": "an error of 0.44 eV, against a bar of 0.40 and 0.38 for predicting no change", "work of separation": "an error in a change of 1.04 J/m², against a bar of 0.45 and 0.54 for predicting no change"}}, "known_limit": "Against measurements of liquid metals on crystals with a gap, this method's works of separation did worse than predicting no change. They are those of ideal, clean faces, and can be many times the measured ones, above all on diamond, SiC and nitrides.", "warnings": ["Nothing tests how far the two crystals would react in time, or whether this interface could be grown. Other faces, endings or oxygen contents can give very different values."], "caution": "Some of these results are doubtful; see the notes after them.", "substrate": {"formula": "BiF3", "space_group": "Pnma", "lattice_lengths_A": [6.781, 7.146, 4.369], "face": "(101)", "cells_in_the_ending": 1, "outer_planes_before_relaxing": "F, F at 0.5 Å, BiF₂ at 1.2 Å, BiF₂ at 1.8 Å (the cut goes through a plane of F₂, and leaves it partly filled, with F)", "on_the_relaxed_bare_face": "each element's outermost atom lies at a depth of 0.0 Å for F and 1.3 Å for Bi", "hse06_gap_eV": 5.42, "r2scan_rvv10_gap_without_spin_orbit_coupling_eV": 5.67, "spin_orbit_coupling_included": true, "bare_ionisation_energy_eV": 9.46, "bare_electron_affinity_eV": 4.04}, "film": {"formula": "CuAu", "space_group": "P4/mmm", "lattice_lengths_A": null, "face": "(110)", "cells_in_the_ending": 1, "outer_planes_before_relaxing": "CuAu, CuAu at 2.0 Å", "on_the_relaxed_bare_face": "each element's outermost atom lies at a depth of 0.0 Å for Au and 0.1 Å for Cu", "note": "The lattice lengths are the unstrained crystal's, and the bare levels the strained film's.", "bare_work_function_eV": 4.92}, "fit": null, "values": {"electron_barrier_eV": 1.17, "hole_barrier_eV": 4.25, "work_of_separation_J_per_m2": 0.6, "shortest_distance_across_A": 1.99, "interface_dipole_eV": -0.29}, "standard_errors": {}, "definitions": {"electron_barrier_eV": "The substrate's conduction edge less the Fermi level.", "hole_barrier_eV": "The Fermi level less the substrate's valence edge.", "work_of_separation_J_per_m2": "The energy to part the interface into two relaxed slabs, with the film still strained.", "shortest_distance_across_A": "The shortest distance between an atom of the substrate and one of the film.", "interface_dipole_eV": "How far joining raises the film's levels against the substrate's, from where a common vacuum level puts them."}, "search": ["the learned potential PET-MAD, with D3's dispersion, relaxed 32 placings, and has a work of separation of 0.67 J/m² for this one", "BiF₃ ends, before relaxing and in one cell of its face, in F, F at 0.5 Å, BiF₂ at 1.2 Å, BiF₂ at 1.8 Å (the cut goes through a plane of F₂, and leaves it partly filled, with F)", "CuAu ends, before relaxing and in one cell of its face, in CuAu, CuAu at 2.0 Å", "CuAu's (110) is (100) on the fcc-like axes that are often used for it"], "other_endings": [], "bonding": "shortest distance across 1.99 Å (Cu–F, the film's atom first); contacts within 1.17 times their covalent radii and 0.7 Å of both atoms' shortest: Cu–F 3.5 per nm² at 1.99–2.15 Å, Au–Bi 3.5 per nm² at 3.14–3.27 Å", "structure": {"cell_A": [[7.146, 0.0, 0.0], [0.0, 8.066, 0.0], [0.0, 0.0, 44.8]], "symbols": "F F F F Bi F F Bi Bi F F Bi F F F F F F F F Bi F F Bi Bi F F Bi F F F F F F F F Bi F F Bi Bi F F Bi F F F F F F F F Bi F F Bi Bi F F Bi F F F F F F F F Bi F F Bi Bi F F Bi F F F F Cu Au Cu Au Cu Au Cu Au Cu Au Cu Au Cu Au Cu Au Cu Au Cu Au Cu Au Cu Au Cu Au Cu Au Cu Au Cu Au Cu Au Cu Au Cu Au Cu Au Cu Au Cu Au Cu Au Cu Au", "substrate_atoms": 80, "positions_from_the_learned_potential_A": [[1.78, 2.91, 7.19], [1.78, 6.69, 7.71], [4.01, 4.95, 8.03], [6.7, 4.94, 8.03], [1.78, 1.0, 8.49], [4.06, 0.29, 8.72], [6.66, 0.3, 8.71], [1.78, 4.73, 8.67], [5.35, 6.17, 9.28], [3.12, 2.58, 9.42], [0.46, 2.58, 9.43], [5.36, 1.86, 9.92], [3.12, 6.15, 10.16], [0.46, 6.14, 10.16], [5.36, 4.35, 10.59], [1.78, 0.53, 10.68], [5.36, 0.02, 11.14], [1.78, 4.21, 11.44], [4.08, 2.35, 11.86], [6.64, 2.35, 11.86], [1.78, 6.43, 12.05], [4.07, 5.93, 12.6], [6.64, 5.93, 12.59], [1.78, 2.16, 12.59], [5.36, 3.97, 13.05], [3.09, 0.2, 13.07], [0.49, 0.2, 13.07], [5.36, 7.68, 13.55], [3.09, 3.77, 13.78], [0.49, 3.77, 13.78], [5.36, 1.96, 14.36], [1.79, 6.16, 14.46], [5.36, 5.67, 14.86], [1.79, 1.8, 14.97], [4.06, 8.06, 15.54], [6.66, 8.06, 15.54], [1.79, 4.15, 15.77], [4.06, 3.57, 16.25], [6.66, 3.57, 16.25], [1.79, 7.86, 16.27], [5.36, 1.6, 16.73], [3.09, 5.9, 16.74], [0.49, 5.9, 16.74], [5.36, 5.32, 17.22], [3.09, 1.4, 17.46], [0.49, 1.4, 17.46], [5.36, 7.66, 18.03], [1.79, 3.79, 18.13], [5.36, 3.31, 18.53], [1.79, 7.5, 18.64], [4.06, 5.7, 19.21], [6.66, 5.7, 19.21], [1.79, 1.78, 19.44], [4.06, 1.2, 19.93], [6.66, 1.2, 19.93], [1.79, 5.5, 19.94], [5.36, 7.29, 20.36], [3.08, 3.54, 20.42], [0.5, 3.54, 20.42], [5.36, 2.99, 20.84], [3.06, 7.12, 21.18], [0.51, 7.12, 21.18], [5.36, 5.28, 21.63], [1.78, 1.39, 21.91], [5.36, 0.94, 22.31], [1.79, 5.11, 22.39], [4.03, 3.29, 22.86], [6.69, 3.29, 22.86], [1.78, 7.6, 23.09], [4.05, 6.96, 23.59], [6.66, 6.96, 23.58], [1.79, 3.31, 23.71], [5.36, 4.85, 24.07], [3.11, 1.15, 24.29], [0.48, 1.15, 24.31], [5.36, 0.54, 24.52], [3.15, 4.65, 24.88], [0.43, 4.67, 24.87], [5.38, 2.95, 25.37], [5.37, 6.5, 25.73], [5.41, 4.73, 37.5], [0.05, 6.74, 37.61], [5.41, 6.74, 35.62], [0.05, 4.73, 35.56], [5.41, 4.73, 33.57], [0.05, 6.75, 33.57], [5.41, 6.77, 31.58], [0.01, 4.72, 31.58], [5.41, 4.75, 29.42], [0.06, 6.75, 29.6], [5.42, 6.67, 27.7], [0.3, 4.74, 27.6], [5.41, 0.69, 37.5], [0.05, 2.71, 37.61], [5.41, 2.71, 35.62], [0.05, 0.69, 35.56], [5.41, 0.7, 33.57], [0.05, 2.71, 33.57], [5.41, 2.69, 31.6], [0.07, 0.7, 31.57], [5.41, 0.66, 29.53], [7.1, 2.71, 29.56], [5.41, 2.85, 27.47], [7.13, 0.72, 27.51], [1.84, 4.73, 37.5], [3.62, 6.74, 37.61], [1.84, 6.74, 35.62], [3.62, 4.73, 35.56], [1.84, 4.73, 33.57], [3.63, 6.75, 33.57], [1.84, 6.72, 31.58], [3.67, 4.72, 31.58], [1.84, 4.69, 29.69], [3.62, 6.75, 29.6], [1.84, 6.91, 27.65], [3.37, 4.74, 27.6], [1.84, 0.69, 37.5], [3.62, 2.71, 37.61], [1.84, 2.71, 35.62], [3.62, 0.69, 35.56], [1.84, 0.7, 33.57], [3.63, 2.71, 33.57], [1.84, 2.73, 31.53], [3.6, 0.7, 31.57], [1.84, 0.73, 29.51], [3.71, 2.71, 29.56], [1.84, 2.59, 27.67], [3.69, 0.72, 27.51]], "relaxed_positions_A": [[1.78, 2.91, 7.19], [1.78, 6.69, 7.71], [4.01, 4.95, 8.03], [6.7, 4.94, 8.03], [1.78, 1.0, 8.49], [4.06, 0.29, 8.72], [6.66, 0.3, 8.71], [1.78, 4.73, 8.67], [5.35, 6.17, 9.28], [3.12, 2.58, 9.42], [0.46, 2.58, 9.43], [5.36, 1.86, 9.92], [3.12, 6.15, 10.16], [0.46, 6.14, 10.16], [5.36, 4.35, 10.59], [1.78, 0.53, 10.68], [5.36, 0.02, 11.14], [1.78, 4.21, 11.44], [4.08, 2.35, 11.86], [6.64, 2.35, 11.86], [1.78, 6.43, 12.05], [4.07, 5.93, 12.6], [6.64, 5.93, 12.59], [1.78, 2.16, 12.59], [5.36, 3.97, 13.05], [3.09, 0.2, 13.07], [0.49, 0.2, 13.07], [5.36, 7.68, 13.55], [3.09, 3.77, 13.78], [0.49, 3.77, 13.78], [5.36, 1.96, 14.36], [1.79, 6.16, 14.46], [5.36, 5.67, 14.86], [1.79, 1.8, 14.97], [4.06, 8.06, 15.54], [6.66, 8.06, 15.54], [1.79, 4.15, 15.77], [4.06, 3.57, 16.25], [6.66, 3.57, 16.25], [1.79, 7.86, 16.27], [5.36, 1.6, 16.73], [3.09, 5.9, 16.74], [0.49, 5.9, 16.74], [5.36, 5.32, 17.22], [3.09, 1.4, 17.46], [0.49, 1.4, 17.46], [5.36, 7.66, 18.03], [1.79, 3.79, 18.13], [5.36, 3.31, 18.53], [1.79, 7.5, 18.64], [4.06, 5.7, 19.21], [6.66, 5.7, 19.21], [1.79, 1.78, 19.44], [4.06, 1.2, 19.93], [6.66, 1.2, 19.93], [1.79, 5.5, 19.94], [5.35, 7.31, 20.42], [3.07, 3.53, 20.37], [0.5, 3.53, 20.38], [5.36, 2.93, 20.91], [3.06, 7.11, 21.17], [0.51, 7.11, 21.18], [5.36, 5.31, 21.64], [1.79, 1.38, 21.88], [5.35, 0.94, 22.21], [1.78, 5.1, 22.36], [4.0, 3.3, 22.81], [6.71, 3.3, 22.8], [1.76, 7.6, 23.1], [4.01, 6.91, 23.64], [6.7, 6.9, 23.58], [1.79, 3.3, 23.69], [5.37, 4.93, 24.02], [3.09, 1.17, 24.28], [0.49, 1.15, 24.28], [5.33, 0.6, 24.73], [3.15, 4.6, 24.86], [0.43, 4.62, 24.85], [5.37, 2.9, 25.3], [5.4, 6.42, 25.71], [5.43, 4.66, 37.47], [0.07, 6.68, 37.58], [5.43, 6.68, 35.59], [0.07, 4.66, 35.53], [5.43, 4.67, 33.55], [0.07, 6.68, 33.55], [5.43, 6.71, 31.54], [0.01, 4.66, 31.54], [5.43, 4.68, 29.37], [0.09, 6.69, 29.56], [5.44, 6.6, 27.7], [0.32, 4.67, 27.57], [5.43, 0.63, 37.47], [0.07, 2.65, 37.58], [5.43, 2.65, 35.59], [0.07, 0.63, 35.53], [5.43, 0.63, 33.55], [0.07, 2.65, 33.55], [5.43, 2.61, 31.57], [0.11, 0.64, 31.53], [5.43, 0.58, 29.55], [7.13, 2.64, 29.52], [5.43, 2.81, 27.45], [7.1, 0.66, 27.48], [1.86, 4.66, 37.47], [3.64, 6.68, 37.58], [1.86, 6.68, 35.59], [3.64, 4.66, 35.53], [1.86, 4.67, 33.55], [3.64, 6.68, 33.55], [1.86, 6.64, 31.54], [3.7, 4.66, 31.54], [1.86, 4.62, 29.67], [3.63, 6.69, 29.56], [1.86, 6.87, 27.61], [3.4, 4.67, 27.58], [1.86, 0.63, 37.47], [3.64, 2.65, 37.58], [1.86, 2.65, 35.59], [3.64, 0.63, 35.53], [1.86, 0.63, 33.55], [3.64, 2.65, 33.55], [1.86, 2.68, 31.48], [3.61, 0.64, 31.53], [1.86, 0.67, 29.46], [3.73, 2.64, 29.52], [1.86, 2.5, 27.65], [3.78, 0.66, 27.46]], "largest_force_eV_per_A": 0.066}, "notes_on_the_results": {"warnings": ["BiF₃'s bare levels, and so the dipole, are those of its partly filled plane, and may be far from a real surface's. So may the line-up, where the crystals hardly bond.", "The calculated cell of CuAu differs in shape from its measured one by over 5%, so the fit and the strains may not be the real crystal's.", "The comparison with measurements had no search of the whole zone, and took every spin–orbit shift from r²SCAN, so it doesn't test how the edges of BiF₃ are found here."], "why_null": "Values of lattice_lengths_A and fit that aren't known to be sound are left out."}, "run_times": ["structure search with the learned potential PET-MAD and D3 (128 atoms): 775 s on 16 vCPUs (AMD EPYC).", "r²SCAN+rVV10 potentials and edges of a bulk crystal in our DFT code (16 atoms): 6 s on 16 vCPUs (AMD EPYC).", "HSE06 band edges of a bulk crystal in our DFT code (16 atoms): 12 s on 16 vCPUs (Intel Xeon).", "r²SCAN+rVV10 relaxation of a slab in our DFT code, 3 runs (48 to 128 atoms): 55 to 769 s each on 16 vCPUs (Intel Xeon).", "r²SCAN+rVV10 single point of a slab in our DFT code, 3 runs (48 to 128 atoms): 163 to 789 s each on 16 vCPUs (Intel Xeon).", "HSE06 band edges of BiF₃, at listed points and over the zone, in our DFT code (16 atoms): 13 s on 16 vCPUs (AMD EPYC).", "HSE06 band edges of BiF₃ over the zone, without and with spin–orbit coupling, each started from r²SCAN, in our DFT code (16 atoms): 72 s on 16 vCPUs (Intel Xeon)."]}